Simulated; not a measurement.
{"series": "O on the dangling bonds in a stack of HfSiO₄ on Si(001)", "what_changes": "the site", "about": "These values are gathered from the members' own records, and the series may have further members that aren't given here. A pair of members is compared in the methods that have both. The methods disagree on it if two put it in opposite orders, each by more than any stated margin, and it's otherwise too close to tell if one is within that margin. Signs are counted likewise. A percentage is null where the mean size is within the margin. Agreement between methods doesn't show that they're right.", "quantities": [{"quantity": "the binding energy against the free atoms or radicals, in eV, with the Fermi level at mid-gap in Si", "methods_and_checks": ["Plane-wave PAW DFT, with waves that fade out about a cutoff of 510 eV and end at 561, the one k-point (¼, ¼, ¼) and 0.01 eV of Gaussian smearing. The meta-GGA r²SCAN and the screened hybrid HSE06 each relaxed all the atoms, at a fixed lattice. The learned potential PET-MAD proposed the forms. Each defect is in its lowest held charge, and a group such as OH is whole unless a note says otherwise. A layer's band edges are calculated apart, in the same functional on a k-mesh, and lined up by the potential at its inner atoms. They are the bulk material's, and lack a thin layer's confinement, though a monolayer's are those of the lone sheet. A crystal's have r²SCAN's shift from spin–orbit coupling, which nothing else has, and a glass's lie in the tails of its bands. Against 10 measured activation energies of H₂'s reaction with dangling bonds and of the H's loss, with zero-point terms, HSE06 was 0.35 eV off on average (16% of their size). That missed our marks, but beat predicting no change between like cases. The others' mean misses were: HISS 0.36 eV (17%), r²SCAN 0.39 eV (18%). At the Si and Ge of a channel, its barriers counted from H₂ in the gas were on average 0.33 eV too low (21%), and its energies to free an H atom 0.48 eV too high (18%). Some of the measured barriers count from H₂ dissolved in the oxide, which could move that first error by 0.1 eV (6%) either way. Those are all in Si, SiGe, SiC or SiO₂, and no other material's, passivant's or step's energy was checked. r²SCAN's anharmonic X–H stretches were on average 2.6% from 12 measured ones, some of them on free surfaces. That failed our check, as it did no better between like cases than predicting no change. Against 10 measured levels of dangling bonds at Si and SiC under SiO₂, HSE06 was 0.58 eV off on average (28% of the gap). That failed our check, as it did no better between like cases than predicting no change. On Si its +1/0 levels were on average 0.31 eV too low (28%), and its 0/−1 levels 0.13 eV too high (12%). On SiC those of a C adatom over a second-layer C, which may not be the measured centre, were 2.01 eV too high (62%). Against 46 measured levels of main-group defects in bulk crystals, placed in the middle of such stacks' channels, HSE06 gave a value for 43, and was 0.13 eV off on average (7% of the gap). That missed our marks, but beat predicting no change between like cases. Against 24 measured levels of transition metals placed likewise, HSE06 was 0.18 eV off on average (13% of the gap). That passed our check. Against 9 measured levels in insulators, which are less surely assigned, HSE06 gave a value for 7, and was 0.54 eV off on average (8% of the insulator's calculated gap), mostly too low. That missed our marks, but beat predicting no change between like cases. Against 36 measured valence offsets at insulators, HSE06 was 0.73 eV off on average (36% of their size), mostly too low. That missed our marks, but beat predicting no change between like cases. HSE06's isotropic hyperfine couplings were a median of 22% from 9 measured ones. That missed our marks, but beat predicting no change between like cases."], "members": [{"member": "a dangling bond on Si, backed by three Si, at H126, 0.6 Å into the Si from interface 2, the lower (001) face of Si under HfSiO₄", "note": "At mid-gap HSE06 has the charge 0 when bare, and −1 with the passivant. The stack was built round an H atom at this site, so a larger passivant may have less room than one that was there as the insulator grew. In HSE06 the passivant isn't only a cap, as it also bonds to other atoms: in charge +1, Si3; in charge −1, Si140. Such a charge's energies aren't those of one bond. With the passivant: In HSE06's charge +1 and 0 every held start rebonded, so that the defect left the site at which it was made, or spread into the glass. A level to a charge that stayed includes that rearrangement, which needn't be undone when the carrier returns. With the passivant: In HSE06 these atoms have left their sites in the clean stack, by up to 1.5 Å: in charge −1, Si140. The energies and levels of such a charge include that rearrangement. With the passivant: In HSE06's charge +1 the defect's rebonding has left Si5 short of a bond, about 4 Å away and 0.5 Å into the Si from interface 2, the lower (001) face of Si under HfSiO₄. A carrier on such an atom counts as staying at the defect, but the place given and the model of the images don't follow it there. ", "HSE06": 5.48, "HISS": 5.36, "r²SCAN": 5.86}, {"member": "a dangling bond on Si, backed by two Si and one O, at H120, 0.6 Å into the Si from interface 2, the lower (001) face of Si under HfSiO₄", "note": "At mid-gap HSE06 has the charge 0 when bare, and −1 with the passivant. The stack was built round an H atom at this site, so a larger passivant may have less room than one that was there as the insulator grew. In HSE06 the passivant isn't only a cap, as it also bonds to other atoms: in charge −1, Si228. Such a charge's energies aren't those of one bond. Bare: In r²SCAN charge −1 lies 1.27 eV lower, by its relaxation alone, once the defect has moved to a site nearby, which isn't counted here. With the passivant: In HSE06 these atoms have left their sites in the clean stack, by up to 2.1 Å: in charge −1, O210 and Si228. The energies and levels of such a charge include that rearrangement.", "HSE06": 7.63, "HISS": 7.76, "r²SCAN": 7.88}], "agreement": {"margin": 0.05, "all methods": {"on_each_member's_sign": {"agree": 2, "disagree": 0}, "on_each_pair's_order": {"agree": 1, "disagree": 0}}, "HISS against HSE06": {"on_each_member's_sign": {"agree": 2, "disagree": 0}, "on_each_pair's_order": {"agree": 1, "disagree": 0}, "mean_difference": 0.005, "mean_absolute_difference_as_percent_of_the_mean_size": 1.9, "mean_absolute_difference_in_changes_between_members_as_percent_of_their_mean_size": 11.6}, "r²SCAN against HSE06": {"on_each_member's_sign": {"agree": 2, "disagree": 0}, "on_each_pair's_order": {"agree": 1, "disagree": 0}, "mean_difference": 0.315, "mean_absolute_difference_as_percent_of_the_mean_size": 4.8, "mean_absolute_difference_in_changes_between_members_as_percent_of_their_mean_size": 6.0}}}, {"quantity": "the energy that passivation takes up, in eV, with atoms exchanged with their elements and the Fermi level at mid-gap in Si", "methods_and_checks": ["Plane-wave PAW DFT, with waves that fade out about a cutoff of 510 eV and end at 561, the one k-point (¼, ¼, ¼) and 0.01 eV of Gaussian smearing. The meta-GGA r²SCAN and the screened hybrid HSE06 each relaxed all the atoms, at a fixed lattice. The learned potential PET-MAD proposed the forms. Each defect is in its lowest held charge, and a group such as OH is whole unless a note says otherwise. A layer's band edges are calculated apart, in the same functional on a k-mesh, and lined up by the potential at its inner atoms. They are the bulk material's, and lack a thin layer's confinement, though a monolayer's are those of the lone sheet. A crystal's have r²SCAN's shift from spin–orbit coupling, which nothing else has, and a glass's lie in the tails of its bands. Against 10 measured activation energies of H₂'s reaction with dangling bonds and of the H's loss, with zero-point terms, HSE06 was 0.35 eV off on average (16% of their size). That missed our marks, but beat predicting no change between like cases. The others' mean misses were: HISS 0.36 eV (17%), r²SCAN 0.39 eV (18%). At the Si and Ge of a channel, its barriers counted from H₂ in the gas were on average 0.33 eV too low (21%), and its energies to free an H atom 0.48 eV too high (18%). Some of the measured barriers count from H₂ dissolved in the oxide, which could move that first error by 0.1 eV (6%) either way. Those are all in Si, SiGe, SiC or SiO₂, and no other material's, passivant's or step's energy was checked. r²SCAN's anharmonic X–H stretches were on average 2.6% from 12 measured ones, some of them on free surfaces. That failed our check, as it did no better between like cases than predicting no change. Against 10 measured levels of dangling bonds at Si and SiC under SiO₂, HSE06 was 0.58 eV off on average (28% of the gap). That failed our check, as it did no better between like cases than predicting no change. On Si its +1/0 levels were on average 0.31 eV too low (28%), and its 0/−1 levels 0.13 eV too high (12%). On SiC those of a C adatom over a second-layer C, which may not be the measured centre, were 2.01 eV too high (62%). Against 46 measured levels of main-group defects in bulk crystals, placed in the middle of such stacks' channels, HSE06 gave a value for 43, and was 0.13 eV off on average (7% of the gap). That missed our marks, but beat predicting no change between like cases. Against 24 measured levels of transition metals placed likewise, HSE06 was 0.18 eV off on average (13% of the gap). That passed our check. Against 9 measured levels in insulators, which are less surely assigned, HSE06 gave a value for 7, and was 0.54 eV off on average (8% of the insulator's calculated gap), mostly too low. That missed our marks, but beat predicting no change between like cases. Against 36 measured valence offsets at insulators, HSE06 was 0.73 eV off on average (36% of their size), mostly too low. That missed our marks, but beat predicting no change between like cases. HSE06's isotropic hyperfine couplings were a median of 22% from 9 measured ones. That missed our marks, but beat predicting no change between like cases."], "members": [{"member": "a dangling bond on Si, backed by three Si, at H126, 0.6 Å into the Si from interface 2, the lower (001) face of Si under HfSiO₄", "note": "At mid-gap HSE06 has the charge 0 when bare, and −1 with the passivant. The stack was built round an H atom at this site, so a larger passivant may have less room than one that was there as the insulator grew. In HSE06 the passivant isn't only a cap, as it also bonds to other atoms: in charge +1, Si3; in charge −1, Si140. Such a charge's energies aren't those of one bond. With the passivant: In HSE06's charge +1 and 0 every held start rebonded, so that the defect left the site at which it was made, or spread into the glass. A level to a charge that stayed includes that rearrangement, which needn't be undone when the carrier returns. With the passivant: In HSE06 these atoms have left their sites in the clean stack, by up to 1.5 Å: in charge −1, Si140. The energies and levels of such a charge include that rearrangement. With the passivant: In HSE06's charge +1 the defect's rebonding has left Si5 short of a bond, about 4 Å away and 0.5 Å into the Si from interface 2, the lower (001) face of Si under HfSiO₄. A carrier on such an atom counts as staying at the defect, but the place given and the model of the images don't follow it there. ", "HSE06": -2.76, "HISS": -2.82, "r²SCAN": -3.04}, {"member": "a dangling bond on Si, backed by two Si and one O, at H120, 0.6 Å into the Si from interface 2, the lower (001) face of Si under HfSiO₄", "note": "At mid-gap HSE06 has the charge 0 when bare, and −1 with the passivant. The stack was built round an H atom at this site, so a larger passivant may have less room than one that was there as the insulator grew. In HSE06 the passivant isn't only a cap, as it also bonds to other atoms: in charge −1, Si228. Such a charge's energies aren't those of one bond. Bare: In r²SCAN charge −1 lies 1.27 eV lower, by its relaxation alone, once the defect has moved to a site nearby, which isn't counted here. With the passivant: In HSE06 these atoms have left their sites in the clean stack, by up to 2.1 Å: in charge −1, O210 and Si228. The energies and levels of such a charge include that rearrangement.", "HSE06": -4.91, "HISS": -5.23, "r²SCAN": -5.06}], "agreement": {"margin": 0.05, "all methods": {"on_each_member's_sign": {"agree": 2, "disagree": 0}, "on_each_pair's_order": {"agree": 1, "disagree": 0}}, "HISS against HSE06": {"on_each_member's_sign": {"agree": 2, "disagree": 0}, "on_each_pair's_order": {"agree": 1, "disagree": 0}, "mean_difference": -0.19, "mean_absolute_difference_as_percent_of_the_mean_size": 5.0, "mean_absolute_difference_in_changes_between_members_as_percent_of_their_mean_size": 12.1}, "r²SCAN against HSE06": {"on_each_member's_sign": {"agree": 2, "disagree": 0}, "on_each_pair's_order": {"agree": 1, "disagree": 0}, "mean_difference": -0.215, "mean_absolute_difference_as_percent_of_the_mean_size": 5.6, "mean_absolute_difference_in_changes_between_members_as_percent_of_their_mean_size": 6.0}}}]}